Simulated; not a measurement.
{"formula": "Y3MgAl8", "space_group": "R3m", "property": "orbital make-up of the electronic states", "method": {"name": "r²SCAN, with Löwdin's projections of the states", "program": "our DFT code", "known_error": "In our tests on 61 crystals, our DFT code and VASP agreed within 0.05 eV on a centre and 1 point on a share nine times in ten, but another choice of orbitals often changes a share by 10 to 60% of itself, and typically moves a centre by 0.1 eV, or by 0.3 for an early metal's d and 0.7 for a metal's p."}, "notes": ["Our DFT code projects the states on free atoms' orbitals, made orthogonal by Löwdin's method, and our own script averages over energy, so counts and shares are approximate.", "A shell's centre is the mean energy of the middle 80% of its filled states, over all its element's atoms, and its marks are the means around their 10% and 90% points. Its count includes its share of the bonds, so a formally empty shell has one too.", "Energies are from the Fermi level, and states are counted down to −17 eV. A shell may have gaps between its marks, so its centre is a mean and needn't be a level. Weight in a distant band can pull a mark far out, and the centre too.", "Densities of states are of both spins, and are converged to about 5%, except beside narrow peaks and in dips. Those at the Fermi level are averaged over about 0.1 eV, so beside a steep edge they take in its tail.", "The rest of the states lies in shells that aren't named, such as most elements' outer s, or in no orbital, as between the atoms. Most metals' empty p shells aren't projected on, so their neighbours' counts and shares take in part of that weight.", "The d shell of Y is wide enough to take in part of the neighbours' states, so its weight in the filled states and at the Fermi level can be too high."], "values": {"filled_shells": {"Y 4d": {"electrons_per_atom": 2.3, "centre_eV": -1.94, "lower_mark_eV": -5.4, "upper_mark_eV": -0.2}, "Al 3p": {"electrons_per_atom": 2.3, "centre_eV": -3.28, "lower_mark_eV": -7.3, "upper_mark_eV": -0.7}}, "states_at_the_fermi_level_per_eV_per_atom": 0.61, "mean_states_per_eV_per_atom_in_ranges_from_the_fermi_level": {"−1.5 to 0 eV": 0.48, "−0.3 to 0 eV": 0.53, "0 to 0.3 eV": 0.56, "0 to 1.5 eV": 0.42}, "shares_at_the_fermi_level_percent": {"Y 4d": 46, "Al 3p": 38, "the rest": 16}, "states_at_the_fermi_level_per_eV_per_atom_of_its_element": {"Y 4d": 1.11, "Al 3p": 0.35}}, "structure": {"cell": {"a": 5.526, "c": 26.926}, "sites": [["Y", "3a", 0, 0, 0], ["Y", "3a", 0, 0, 0.1275], ["Y", "3a", 0, 0, 0.504], ["Mg", "3a", 0, 0, 0.6276], ["Al", "3a", 0, 0, 0.314], ["Al", "3a", 0, 0, 0.8145], ["Al", "9b", 0.1662, 0.8338, 0.3974], ["Al", "9b", 0.1676, 0.8324, 0.8977]], "relaxed_in": "r²SCAN", "starting_structure": "a calculated one from the Alexandria database"}, "ground_state": {"method": "r²SCAN", "program": "our DFT code", "energy_above_hull_meV_per_atom": 23, "magnetic_order": "none"}, "notes_on_the_results": {"notes": ["Within 1.5 eV of the Fermi level the density of states, per eV and atom and averaged over about 0.1 eV, is highest (0.65) at the upper end of that range. Within 1.5 eV of the Fermi level it is lowest (0.25) at +1.10 eV."]}, "run_times": {"this_property": ["Our DFT code, r²SCAN single point with density of states (12 atoms, 8×8×8 k-mesh, 14×14×14 k-mesh for the density of states): 38 s on 16 vCPUs (AMD EPYC)."]}}